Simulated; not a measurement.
{"formula": "Tl2Cu2SnS4", "space_group": "Ibam", "property": "an insulator's quasiparticle gap, as photoemission measures it", "method": {"name": "G₀W₀, starting from the crystal as relaxed in r²SCAN", "program": "dft", "settings": {"start": "r²SCAN"}, "as_run": ["G₀W₀ from r²SCAN, by the DFT code, on the structure that r²SCAN relaxed in the DFT code, with the screening's full dependence on frequency and without spin–orbit coupling or phonons."], "by_quantity": ["band gap, least direct gap: G₀W₀ from r²SCAN"], "in_general": "One step of many-body perturbation theory corrects a starting functional's band edges for screened exchange and correlation. Excitons, phonons and spin–orbit coupling, which usually lower absorption edges, are left out. Started from r²SCAN it averaged 0.1 eV above 24 simple solids' measured gaps, and started from HSE06 0.3, scattering by 0.2. Those tests extrapolated the basis, where this calculation takes the DFT code's correction for it, and their errors needn't hold where compact d or f levels form a band edge. The DFT code calculates the quasiparticle levels. Our own scripts extrapolate them in k-points, apply the DFT code's correction for the incomplete basis, interpolate the corrections onto the crystal's denser bands, and for heavy atoms may estimate spin–orbit coupling from its effect in r²SCAN."}, "notes": ["G₀W₀ from r²SCAN, by the DFT code, on the structure that r²SCAN relaxed in the DFT code, with the screening's full dependence on frequency and without spin–orbit coupling or phonons."], "caution": "Some of these results are doubtful; see the notes after them.", "structure": {"cell": {"a": 5.29, "b": 11.503, "c": 13.614}, "sites": [["Tl", "8j", 0.2364, 0.3789, 0], ["Cu", "8g", 0, 0.2748, 0.25], ["Sn", "4a", 0, 0, 0.25], ["S", "16k", 0.2328, 0.1308, 0.1448]], "relaxed_in": "r²SCAN", "starting_structure": "a measured one from the Crystallography Open Database"}, "values": {"band_gap_by_G₀W₀_from_r²SCAN_in_eV": 1.2, "least_direct_gap_by_G₀W₀_from_r²SCAN_in_eV": 1.61, "excess_of_the_least_direct_gap_over_the_band_gap_by_G₀W₀_from_r²SCAN_in_eV": 0.4}, "notes_on_the_results": {"notes": ["Band gap by G₀W₀: 1.20 eV, indirect, from a point near k = (0.35, 0, 0) to Γ. The least direct gap is 1.61 eV, at Γ. Here k is in the reciprocal axes of the conventional cell.", "In r²SCAN, G₀W₀'s two edge states lie 0.43 eV apart. With bare exact exchange in place of r²SCAN's exchange and correlation they would lie 7.9 eV apart, so screening takes back 6.7 eV. The quasiparticles' weights Z are 0.70 at the top and 0.78 at the bottom.", "Convergence: 20 k-points, with the screening and the empty bands cut off at 100 eV, give an unconverged 0.73 eV between the final edge states. Extrapolating the mesh, from 9 and 20 points, changes that by +0.03 eV. The DFT code's own correction for the incomplete basis, taken from two further runs on that finer mesh, one without it and one with it and with the program's own choice of bands and screening cutoff, changes those states' separation by +0.45 eV. An edge lies between the mesh's points, where the correction is interpolated. The numerical error is about ±0.25 eV, mostly from the basis. That error's share from the basis isn't measured for this crystal, but is taken as 40% of the correction, and at least 0.25 eV.", "The compact d levels of Cu converge very slowly with the basis in GW, so where they form a band edge, the gap rests on the DFT code's correction for that basis, and may be off by a few tenths of an eV. Spin–orbit coupling narrows r²SCAN's gap by 0.11 eV, and with its effect on each edge G₀W₀ would give about 1.09 eV."], "on_the_method": {"caveats": ["The compact d levels of Cu converge very slowly with the basis in GW, so where they form a band edge, the gap rests on the DFT code's correction for that basis, and may be off by a few tenths of an eV.", "An edge lies between the mesh's points, where the correction is interpolated. The numerical error is about ±0.25 eV, mostly from the basis. That error's share from the basis isn't measured for this crystal, but is taken as 40% of the correction, and at least 0.25 eV."], "uncertainty_of_the_calculation": {"band gap": "0.25 eV"}}}, "run_times": {"this_calculation": ["G₀W₀@r²SCAN quasiparticle energies with their ground state (18 atoms, 9 k-points, 1,042 bands, 100 eV screening cutoff): 65 s on 4 vCPUs (Intel Xeon).", "G₀W₀@r²SCAN quasiparticle energies with their ground state (18 atoms, 20 k-points, 1,042 bands, 100 eV screening cutoff): 27 s on 16 vCPUs (AMD EPYC).", "G₀W₀@r²SCAN quasiparticle energies without the basis correction, with their ground state (18 atoms, 20 k-points, 1,042 bands, 100 eV screening cutoff): 91 s on 16 vCPUs (Intel Xeon).", "G₀W₀@r²SCAN quasiparticle energies with the basis correction, with their ground state (18 atoms, 20 k-points, 622 bands, 100 eV screening cutoff): 1.7 min on 16 vCPUs (Intel Xeon).", "r²SCAN single point with band energies, 2 runs (18 atoms, 72 k-points): 20 s (bands at 1 k-point) and 21 s (bands at 3 k-points) on 4 vCPUs (Intel Xeon).", "r²SCAN+SOC single point with band energies (18 atoms, 45 k-points, with a search for the band edges over many further k-points): 19 s on 16 vCPUs (AMD EPYC).", "Together these used 71 vCPU-minutes."]}}